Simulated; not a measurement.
{"formula": "LiYF4", "space_group": "I4_1/a", "property": "an insulator's band gap by Slater's half-occupation idea, a semilocal stand-in for GW", "method": {"name": "the DFT-1/2 method, starting from the crystal as relaxed in r²SCAN", "program": "VASP 6.6.1; Quantum ESPRESSO 7.5 for the free atoms' tabulated potentials", "run_in": "PBEsol-1/2", "in_general": "Ferreira, Marques and Teles's method (2008) adds to PBEsol the change in an atom's potential on losing half an electron, cut off to give the widest gap. It is self-consistent, without spin–orbit coupling. Against Tran and Blaha's measured gaps (2017), ours average 0.3 eV too wide for 32 semiconductors (at worst 1.0), and too narrow for five wide-gap oxides (0.5), seven wide-gap halides (1.0), and copper(I) oxide and halides (0.9). Quantum ESPRESSO's atomic code gives that change in the potential, and VASP the levels. Our own scripts trim the change, add it to the PAW data, choose the shells and radii, and find the band edges.", "caveats": ["Its base functional and its rule for d shells were kept here partly because the alternatives overshot measured gaps further, and this crystal may have been among those compared."]}, "values": {"band_gap_in_PBEsol-1/2_in_eV": 11.58, "excess_of_the_least_direct_gap_over_the_band_gap_in_PBEsol-1/2_in_eV": 0.05}, "structure": {"origin_choice": 2, "cell": {"a": 5.158, "c": 10.728}, "sites": [["Li", "4a", 0, 0.25, 0.125], ["Y", "4b", 0, 0.25, 0.625], ["F", "16f", 0.1636, 0.0306, 0.7941]], "relaxed_in": "r²SCAN", "starting_structure": "a measured one from the Crystallography Open Database"}, "notes_on_the_results": {"notes": ["Band gap in PBEsol-1/2, by VASP, on the structure that r²SCAN gave: 11.58 eV, indirect, from the zone-boundary point k = (0, 0, 1) to a point near k = (0.33, 0.17, 0). The least direct gap is 11.64 eV, at a point near k = (0.37, 0.03, 0). Here k is in the reciprocal axes of the conventional cell.", "In plain PBEsol, the valence top's projection on the atoms' orbitals is 100% F p. Half an electron was taken from F 2p.", "The radius was scanned on a coarser k-mesh, where plain PBEsol gives a gap of 7.95 eV. With F 2p's potential cut off at 1.17, 1.37 and 1.61 Å, the gap is 11.09, 11.58 and 11.29 eV, so 1.40 Å was taken, at the peak of a curve through those.", "With the correction, the projection is 100% F p at the valence top, and 85% Y d and 13% F p at the conduction bottom.", "Band gap in r²SCAN itself, by our DFT code in the ground state: 8.92 eV, indirect, from the zone-boundary point k = (0, 0, 1) to Γ."]}, "run_times": {"this_calculation": ["VASP, PBEsol-1/2 ground state and band-edge search, with the coarser runs that choose the correction (12 atoms, 75 k-points): 1.7 min on 16 vCPUs (Intel Xeon)."]}}